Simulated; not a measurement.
{"formula": "Ca2Ir2Si", "space_group": "C2/c", "property": "vacancy", "of": {"defect": "Ir vacancy", "charge": 0}, "method": {"name": "r²SCAN supercell, relaxed in a fixed cell", "program": "dft", "known_error": "In 25 pure metals the vacancy's energy was 0.3 eV from the measured one on average and up to 1.1 eV off; no alloy or metallic compound was checked, and of magnetic compounds only two oxides, whose O vacancies were 0.3 and 0.9 eV too high."}, "notes": ["It is in a supercell of 60 atoms that repeats every 9.7 Å.", "In the compound the chemical potential of Ir is at most its element's, and wherever it is lower, the vacancy costs less by as much.", "The values leave out spin–orbit coupling."], "structure": {"cell": {"a": 9.675, "b": 5.821, "c": 7.288, "beta": 100.45}, "sites": [["Ca", "8f", 0.1459, 0.1313, 0.1388], ["Ir", "8f", 0.1324, 0.3571, 0.51], ["Si", "4e", 0, 0.5647, 0.25]], "relaxed_in": "r²SCAN", "starting_structure": "a measured one from the Crystallography Open Database"}, "values": {"formation_energy_with_its_atom_put_in_its_element_eV": 2.49, "the_same_with_no_atom_moved_eV": 2.83, "element_as": "fcc Ir (space group Fm-3m)", "change_of_net_moment_muB": 0.0}, "ground_state": {"method": "r²SCAN", "program": "dft", "energy_above_hull_meV_per_atom": 0, "magnetic_order": "none"}, "notes_on_the_results": {"notes": ["Relaxing moves the nearest atoms: 2 Si by 0.11 to 0.22 Å outwards; 1 Ir by 0.17 Å outwards.", "A learned potential (PET-OMat) gave DFT its first guess, and found no other low minimum by pushing the atoms around this vacancy."]}, "run_times": {"this_property": ["The learned potential PET-OMat, relaxations of a supercell with a vacancy (59 atoms, 1 defect position): 29 s on 16 vCPUs (AMD EPYC).", "r²SCAN relaxation in a fixed cell, 2 runs (18 k-points): 69 s (60 atoms, 4 steps) and 87 s (59 atoms, 5 steps) on 16 vCPUs (AMD EPYC).", "r²SCAN single point, 5 runs: from 20 s (10 atoms, 720 k-points) to 3.5 min (59 atoms, 120 k-points) on 16 vCPUs (AMD EPYC), summing to 8.5 min.", "r²SCAN single point (10 atoms, 108 k-points): 14 s on 4 vCPUs (AMD EPYC).", "Together these used 3.1 vCPU-hours.", "Its runs, timed or not, include those on the perfect crystal, but not any shared ones behind its element's energy."]}}